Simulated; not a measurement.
{"formula": "LaSc2Ir9", "space_group": "R-3m", "property": "relaxed structure and formation energy", "method": {"name": "r²SCAN", "program": "our DFT code", "known_error": "On alloys and other crystals with few anions or none in our tests, it missed measured formation enthalpies by 0.05 eV per atom and volumes by 1.5% on average. Its competing phases and elements may have used any of our builds. Put on one zero, their energies agreed within 0.13 meV per atom in nine of ten, but about one magnetic run in fifty ended in another state."}, "notes": ["A learned potential took the relaxation's first steps, and DFT finished it. No distortion of lower symmetry was looked for, except any that an order of spins or orbitals brings, so the crystal may be unstable against one.", "The values with spin–orbit coupling rest on a further run, with no atom moved. All the others leave it out. In our tests on six compounds, our DFT code and VASP differed by 0.01 eV per atom on average in the coupling's effect on the formation energy.", "The hull is built from a list of measured and predicted phases of these elements, in the same method. Most of those were relaxed by a learned potential and then loosely by DFT, which in a few left the potential's cell as it was.", "In our tests the cohesive energies of 22 transition metals missed by 0.4 eV per atom on average, and a compound carries its elements' errors in proportion.", "The states at the Fermi level are averaged over about 0.1 eV.", "A label such as Ir1 counts that element's sites, in the structure's order.", "The formation energy is relative to double hcp La, hcp Sc (ferromagnetic in r²SCAN, unlike the real metal; the moments lower that metal by about 40 meV per Sc atom) and fcc Ir.", "Our list of phases has no other structure of this formula, so none was compared."], "structure": {"cell": {"a": 5.262, "c": 25.744}, "sites": [["La", "3a", 0, 0, 0], ["Sc", "6c", 0, 0, 0.1401], ["Ir", "3b", 0, 0, 0.5], ["Ir", "6c", 0, 0, 0.3343], ["Ir", "18h", 0.1648, 0.8352, 0.2485]], "relaxed_in": "r²SCAN", "before_relaxation": {"source": "a calculated one from the Alexandria database", "space_group": "R-3m", "cell": {"a": 5.294, "c": 25.907}, "sites": [["La", "3a", 0, 0, 0], ["Sc", "6c", 0, 0, 0.1403], ["Ir", "3b", 0, 0, 0.5], ["Ir", "6c", 0, 0, 0.3342], ["Ir", "18h", 0.1649, 0.8351, 0.2484]]}}, "values": {"formation_energy_eV_per_atom": -0.582, "energy_above_hull_meV_per_atom": 66, "cohesive_energy_eV_per_atom": 6.92, "band_gap_eV": 0.0, "states_at_fermi_level_per_eV_per_atom": 1.12, "unenhanced_sommerfeld_coefficient_mJ_per_K2_per_mol_of_atoms": 2.63, "density_g_per_cm3": 15.8, "volume_Å3_per_atom": 17.15, "magnetic_order": "none", "formation_energy_with_spin_orbit_eV_per_atom": -0.599, "band_gap_with_spin_orbit_eV": 0.0, "states_at_fermi_level_with_spin_orbit_per_eV_per_atom": 0.97, "dimensions_of_bonding": 3, "is_polar": false, "nearest_neighbours_Å": {"Ir–Ir": 2.6, "Sc–Ir": 2.99, "La–Ir": 3.04}, "neighbours": {"La": "18 Ir (6 at 3.04 and 12 at 3.42 Å) and 2 Sc at 3.61 Å", "Sc": "12 Ir (6 at 2.99, 3 at 3.11 and 3 at 3.17 Å), 3 Sc at 3.33 Å and 1 La at 3.61 Å", "Ir1": "6 Ir at 2.61 Å and 6 Sc at 3.11 Å [icosahedron]", "Ir2": "9 Ir (3 at 2.65, 3 at 2.67 and 3 at 3.04 Å) and 3 La at 3.04 Å", "Ir3": "7 Ir at 2.60 to 2.67 Å, 3 Sc (2 at 2.99 and 1 at 3.17 Å) and 2 La at 3.42 Å [icosahedron]"}, "lowest_mixture_of_other_formulas": [{"formula": "ScIr7", "space_group": "Fm-3m", "share_of_atoms": 0.4, "formation_energy_eV_per_atom": -0.389, "structure_is_from": "Alexandria"}, {"formula": "ScIr2", "space_group": "P6_3/mmc", "share_of_atoms": 0.35, "formation_energy_eV_per_atom": -0.848, "structure_is_from": "OQMD"}, {"formula": "LaIr2", "space_group": "Fd-3m", "share_of_atoms": 0.25, "formation_energy_eV_per_atom": -0.781, "structure_is_from": "the Materials Project"}], "energy_above_that_mixture_meV_per_atom": 66}, "notes_on_the_results": {"notes": ["The ScIr₂ in the mixture lies 37 meV per atom below a measured form, which is in space group Fd-3m (COD 2310175).", "No lower state came from starting with parallel or opposed spins."]}, "run_times": {"relaxation_and_ground_state": ["The learned potential PET-MAD, first guess at the structure, which DFT may not use (12 atoms): 13 s on 4 vCPUs (Intel Xeon).", "Our DFT code, r²SCAN single point, 17 runs (12 atoms): from 10 s (196 k-points, light settings) to 49 s (196 k-points, spin-polarised, light settings) on 4 vCPUs, summing to 6.7 min.", "Our DFT code, r²SCAN single point, 4 runs (spin-polarised, light settings): from 19 s (24 atoms, 98 k-points) to 35 s (12 atoms, 196 k-points) on 16 vCPUs, summing to 1.8 min.", "Our DFT code, r²SCAN relaxation (12 atoms, 196 k-points, 5 steps): 7 s on 16 vCPUs (AMD EPYC).", "Our DFT code, r²SCAN single point with band energies (12 atoms, 256 k-points, bands at 150 k-points): 12 s on 16 vCPUs (Intel Xeon).", "Our DFT code, r²SCAN single point with density of states (12 atoms, 108 k-points, 864-point k-mesh for the density of states): 10 s on 16 vCPUs (Intel Xeon).", "Our DFT code, r²SCAN+SOC single point with density of states (12 atoms, 108 k-points, 864-point k-mesh for the density of states): 41 s on 16 vCPUs (Intel Xeon).", "Together these used 76 vCPU-minutes."]}}